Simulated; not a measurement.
{"formula": "BiI3", "space_group": "P-31m", "property": "point defect", "of": {"defect": "O on I's site"}, "method": {"name": "r²SCAN+rVV10 supercell at one k-point, searched from several starting structures in PBEsol, corrected for its size, and set against HSE06's band edges", "program": "VASP 6.6.1, with our DFT code for the band edges and the permittivity, and pydefect 0.10.1 for the correction", "known_error": "Twenty-four acceptors' levels were 0.26 eV from measured ones on average, and mostly too deep; formation energies were 0.5 eV off for Schottky and Frenkel pairs, nearly all in halides, and a like calculation of neutral oxygen vacancies was 0.8 eV off."}, "notes": ["Charges from +3 to −1 were calculated, in a supercell of 48 atoms whose images lie 13.0 Å apart. There, at one mean-value k-point, away from Γ, VASP relaxed 19 defect structures with PBEsol, and then, with r²SCAN+rVV10, the best at each charge that the defect held. A relaxation stops, often at its first step in the second functional, once it is predicted to gain under 4 meV more in the first or 8 meV in the second, and that gain is counted. One that runs out of steps may have up to 50 meV left. The size correction (after Kumagai and Oba) uses a static permittivity of 6.0 to 17.3 by axis.", "Only the nearest neighbours are listed, so longer bonds may be left out.", "The remaining notes are on the crystal's structure and ground state.", "Without spin–orbit coupling, the gap in r²SCAN+rVV10 of a compound of Pb, Bi or Po can be far wider than the real one, as it is in PbTe and Bi₂Te₃.", "With spin–orbit coupling a gap in r²SCAN+rVV10 is usually too narrow, so it needn't be nearer the real one than the gap without."], "caution": "Some of these results are doubtful; see the notes after them.", "structure": {"cell": {"a": 7.532, "c": 7.001}, "sites": [["Bi", "2c", "1/3", "2/3", 0], ["I", "6k", 0.3336, 0, 0.2572]], "relaxed_in": "r²SCAN+rVV10", "starting_structure": "a calculated one from the Materials Project"}, "values": {"stable_charges": null, "transition_levels": null, "formation_energy_with_fermi_level_at_valence_band_top_eV": null, "formation_energy_with_fermi_level_in_mid_gap_eV": null}, "ground_state": {"method": "r²SCAN+rVV10", "program": "our DFT code", "energy_above_hull_meV_per_atom": 0, "magnetic_order": "none"}, "notes_on_the_results": {"notes": ["The band edges are HSE06's, by our DFT code, 2.9 eV apart. Aligned by the mean electrostatic potential, HSE06's valence-band top lies 0.23 eV below r²SCAN+rVV10's, and its conduction-band bottom 0.10 eV above r²SCAN+rVV10's, whose gap is 2.55 eV with the supercell's settings. These values leave out spin–orbit coupling, which narrows the ground state's gap by 1.29 eV. Unless it is said below, a deep level stays put while those edges move, so its depth changes by that edge's shift.", "The defect's levels aren't settled, since at a charge of +3 the whole cell rearranged. Started from the same rearrangement, the perfect supercell gains nothing that matters in PBEsol, so the rearrangement is the defect's own, and reaches too far for this cell.", "The study goes on without counting those runs of the defect, so none of the numbers below is settled. As the Fermi level rises through the gap, the defect's charge goes from +3 to +2, then +1, then −1. (+3/+2) lies 0.01 eV above the valence-band top and 2.87 eV below the conduction-band bottom. (+2/+1) lies 0.45 eV above the valence-band top and 2.43 eV below the conduction-band bottom. (+1/−1) lies 0.54 eV above the valence-band top and 2.34 eV below the conduction-band bottom. It takes more than one electron at once (negative U), and there the charge 0 lies 0.37 eV higher with its hole self-trapped (and its self-interaction taken out). A missing state could only deepen the acceptor level.", "At a charge of −1, it has 2 Bi at 2.12 Å, where I had 2 Bi at 3.09 Å, and lies 1.0 Å off the site. At a charge of +1, it has 1 I at 1.99 Å and 2 Bi at 2.34 Å, where I had 2 Bi at 3.09 Å, and lies 1.2 Å off the site, and one I atom has moved 3.4 Å towards the defect's site. At a charge of +2, with one unpaired electron and 70% of the atoms' spin on two I and one O, it has 1 I at 1.99 Å and 2 Bi at 2.34 to 2.40 Å, where I had 2 Bi at 3.09 Å, and lies 1.1 Å off the site, and one I atom has moved 3.6 Å towards the defect's site, and two I have formed a bond of 3.15 Å. At a charge of +3, it has 1 I at 1.97 Å and 2 Bi at 2.36 to 2.48 Å, where I had 2 Bi at 3.09 Å, and lies 1.0 Å off the site, and one I atom has moved 3.6 Å towards the defect's site, and two I have formed a bond of 3.10 Å.", "Formation energy, not settled: 1.50 eV with the Fermi level in mid-gap (1.39 eV at the valence-band top and 0.06 eV at the conduction-band bottom), with chemical potentials, counted from the elements at 0 K, of −2.61 eV for O and −0.68 eV for I, in equilibrium with elemental Bi and solid BiOI from the Materials Project. By these energies the crystal can't form from I₂ at 1000 K and 1 bar (−1.06 eV for I), so the growth that needs the least of that gas is taken, whether or not it is the best.", "At a charge of 0 the defect can capture an electron from the conduction-band bottom, which frees 2.71 eV. Its luminescence isn't settled, since its levels aren't, so these numbers are only for information. The atoms then move, by 5.8 amu^½ Å in mass-weighted distance, and give 0.85 eV to phonons, so the emission peaks at 1.86 eV. Of that relaxation, 0.15 eV is the correction for the cell's size, mostly for the ions' polarisation beyond it. The motion and its forces are only those within the cell. By the forces that set off that motion, the phonons' mean energy is 27 meV, and so the Huang–Rhys factor is 32. That makes the band 0.35 eV wide at half its height in the cold, and 0.51 eV at 300 K. The two states' parabolas cross 1.0 eV up, which is the classical barrier to capture without light. Any error in HSE06's gap passes into these energies. This capture is at the level (0/−1), 0.17 eV above the valence-band top and 2.71 eV below the conduction-band bottom. That isn't among the levels above, since the state at a charge of 0 misses being stable by 0.37 eV where it comes nearest. In that state the hole traps itself. 82% of its orbital is on one O. The O's 2 bonds to Bi, of 2.12 Å, lengthen by 0.18 Å.", "At a charge of +3 and +1 at least one starting structure didn't settle, or rearranged the whole cell, and is left out. That near the valence-band top, and at so high a charge, (+3/+2) may not lie in the gap at all, given the error of the correction for the cell's size.", "These further numbers aren't settled. Another state at a charge of +3 isn't counted, since the whole cell rearranged. If it is counted, then by r²SCAN+rVV10's own states, at +3, +2, +1, 0 and −1, without the trapped one, (+3/+2) lies 0.12 eV above the valence-band top."]}, "run_times": {"this_property": ["Our DFT code, r²SCAN single point, 2 runs (8 atoms): 8 s (36 k-points) and 12 s (150 k-points) on 4 vCPUs (AMD EPYC).", "Our DFT code, r²SCAN single point with band energies, 3 runs (8 atoms, 36 k-points): from 8 s (bands at 3 k-points) to 15 s (bands at 38 k-points) on 4 vCPUs (AMD EPYC), summing to 34 s.", "Our DFT code, HSE06 single point (8 atoms, 36 k-points): 43 s on 16 vCPUs (AMD EPYC).", "Our DFT code, r²SCAN single point with band energies (8 atoms, 4×4×4 k-mesh, bands at 4 k-points): 11 s on 4 vCPUs (AMD EPYC).", "Our DFT code, r²SCAN DFPT Γ-point phonons, permittivity and Born charges with their ground state (8 atoms, 4×4×4 k-mesh, further k-points of its own for the field's response): 37 s on 16 vCPUs (AMD EPYC).", "pydefect, finite-size charge corrections, 24 runs: 2 to 3 s each on 4 vCPUs, summing to 56 s.", "Its runs, timed or not, include those on the perfect crystal, and any on an element, but not those behind its hull of competing phases."]}}